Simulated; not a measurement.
{"formula": "Zn3SiAs4", "space_group": "Pmn2_1", "property": "electric field gradients and quadrupole couplings", "method": {"name": "r²SCAN", "program": "dft", "known_error": "In our tests on 74 crystals, 83 quadrupole couplings of various elements lay typically 10% from the measured ones, and within 25% four times in five, though small ones can be far off."}, "notes": ["The gradients are for atoms at rest. Vzz is the tensor's principal value of largest size. A coupling is the size of eQVzz/h, for the isotope's tabulated quadrupole moment Q (Stone, IAEA, INDC(NDS)-0833, 2021). A site's number counts its element's sites in the structure's order."], "caution": "Some of these results are doubtful; see the notes after them.", "structure": {"cell": {"a": 7.639, "b": 6.815, "c": 6.676}, "sites": [["Zn", "2a", 0, 0.1587, 0], ["Zn", "4b", 0.2485, 0.6628, 0.0053], ["Si", "2a", 0, 0.8336, 0.4938], ["As", "2a", 0, 0.1553, 0.3621], ["As", "2a", 0, 0.8334, 0.8487], ["As", "4b", 0.2466, 0.6699, 0.3673]], "relaxed_in": "r²SCAN", "starting_structure": "a calculated one from the Alexandria database"}, "values": {"sites": {"Zn1": {"Vzz_1e21_V_per_m2": 2.0, "asymmetry": 0.66, "isotope": "67Zn", "quadrupole_coupling_size_MHz": 5.89, "highest_NQR_line_MHz": 1.65}, "Zn2": {"Vzz_1e21_V_per_m2": 3.59, "asymmetry": 0.9, "isotope": "67Zn", "quadrupole_coupling_size_MHz": 10.6, "highest_NQR_line_MHz": 2.84}, "Si": {"Vzz_1e21_V_per_m2": -0.42, "asymmetry": 0.72}, "As1": {"Vzz_1e21_V_per_m2": -14.5, "asymmetry": 0.3, "Vzz_axis": "at 83° to its shortest bond (to Si)", "isotope": "75As", "quadrupole_coupling_size_MHz": 109, "highest_NQR_line_MHz": 55.3}, "As2": {"Vzz_1e21_V_per_m2": -6.71, "asymmetry": 0.03, "Vzz_axis": "at 86° to its shortest bond (to Si)", "isotope": "75As", "quadrupole_coupling_size_MHz": 50.5, "highest_NQR_line_MHz": 25.2}, "As3": {"Vzz_1e21_V_per_m2": 10.1, "asymmetry": 0.85, "Vzz_axis": "towards a neighbouring Si", "isotope": "75As", "quadrupole_coupling_size_MHz": 76.0, "highest_NQR_line_MHz": 42.4}}}, "ground_state": {"method": "r²SCAN", "program": "dft", "energy_above_hull_meV_per_atom": 110, "magnetic_order": "none"}, "notes_on_the_results": {"notes": ["By Löwdin's projections, As1's p orbital along the axis of Vzz holds 1.54 electrons, and the two across it 1.24 each on average; As2's p orbital along the axis of Vzz holds 1.46 electrons, and the two across it 1.29 each on average; As3's p orbital along the axis of Vzz holds 1.17 electrons, and the two across it 1.49 each on average. These counts move charge from anions to cations, so they compare only between sites with like neighbours, and to about 0.03 electron. In our tests such counts followed large changes of a gradient, but not always those of about 10%.", "At Zn1, Zn2 and Si, a coarser mesh of k-points may change the gradient by up to a quarter, or by 0.04 × 10²¹ V/m² where it is small.", "Where the asymmetry is near 1, Vzz's sign and axis say little."]}, "run_times": {"this_property": ["r²SCAN single point with electric field gradients, 2 runs (16 atoms): 28 s (256 k-points) and 67 s (560 k-points) on 16 vCPUs (Intel Xeon).", "r²SCAN single point (16 atoms, 256 k-points): 56 s on 16 vCPUs (Intel Xeon).", "Together these used 40 vCPU-minutes."]}}